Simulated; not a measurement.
{"series": "Ions by the loss of NMe2 from Hf(NMe2)₃₋ₙ(OH)ₙ, in the gas", "what_changes": "the number of NMe2 ligands that OH replaces, n", "about": "These values are gathered from the members' own records, and the series may have further members that aren't given here. A pair of members is compared in the methods that have both. The methods disagree on it if two put it in opposite orders, each by more than any stated margin, and it's otherwise too close to tell if one is within that margin. Signs are counted likewise. A percentage is null where the mean size is within the margin. Agreement between methods doesn't show that they're right.", "quantities": [{"quantity": "the threshold at 0 K of dissociative attachment, with the electron on what is lost, in eV", "methods_and_checks": ["A threshold is the least energy that an electron has to bring for the parts at rest, with no barrier or resonance calculated, and a negative one means that the step gives out energy. Single points in PySCF, in a triple-zeta basis with diffuse functions (quadruple zeta for CCSD(T)), on ωB97X-D3(BJ) structures, with a shared spin–orbit shift and, unless the value is vertical, zero-point energy. A member may never have been made. Each ion has the lowest form that any start reached. Other isomers weren't searched for, and may lie lower. Thresholds of attachment aren't checked against measurements."], "members": [{"member": "e⁻ + Hf(NMe2)3 → Hf(NMe2)2 + NMe2⁻", "ωB97M-V": 3.16, "PBE0-D3(BJ)": 3.35, "r²SCAN-D4": 3.52, "B2GP-PLYP-D3(BJ)": 3.33}, {"member": "e⁻ + Hf(NMe2)2(OH) → Hf(NMe2)(OH) + NMe2⁻", "ωB97M-V": 3.16, "PBE0-D3(BJ)": 3.37, "r²SCAN-D4": 3.6, "B2GP-PLYP-D3(BJ)": 3.31}, {"member": "e⁻ + Hf(NMe2)(OH)2 → Hf(OH)2 + NMe2⁻", "ωB97M-V": 3.18, "PBE0-D3(BJ)": 3.44, "r²SCAN-D4": 3.72, "B2GP-PLYP-D3(BJ)": 3.38, "CCSD(T)": 3.19}], "agreement": {"margin": 0.05, "all methods": {"on_each_member's_sign": {"agree": 3, "disagree": 0}, "on_each_pair's_order": {"agree": 0, "disagree": 0, "too_close_to_tell": 3}}, "PBE0-D3(BJ) against ωB97M-V": {"on_each_member's_sign": {"agree": 3, "disagree": 0}, "on_each_pair's_order": {"agree": 0, "disagree": 0, "too_close_to_tell": 3}, "mean_difference": 0.22, "mean_absolute_difference_as_percent_of_the_mean_size": 6.9, "mean_absolute_difference_in_changes_between_members_as_percent_of_their_mean_size": null}, "r²SCAN-D4 against ωB97M-V": {"on_each_member's_sign": {"agree": 3, "disagree": 0}, "on_each_pair's_order": {"agree": 0, "disagree": 0, "too_close_to_tell": 3}, "mean_difference": 0.447, "mean_absolute_difference_as_percent_of_the_mean_size": 14.1, "mean_absolute_difference_in_changes_between_members_as_percent_of_their_mean_size": null}, "B2GP-PLYP-D3(BJ) against ωB97M-V": {"on_each_member's_sign": {"agree": 3, "disagree": 0}, "on_each_pair's_order": {"agree": 0, "disagree": 0, "too_close_to_tell": 3}, "mean_difference": 0.173, "mean_absolute_difference_as_percent_of_the_mean_size": 5.5, "mean_absolute_difference_in_changes_between_members_as_percent_of_their_mean_size": null}}}, {"quantity": "the threshold at 0 K of dissociative ionisation, in eV", "methods_and_checks": ["A threshold is the least energy that an electron has to bring for the parts at rest, with no barrier or resonance calculated, and a negative one means that the step gives out energy. Single points in PySCF, in a triple-zeta basis with diffuse functions (quadruple zeta for CCSD(T)), on ωB97X-D3(BJ) structures, with a shared spin–orbit shift and, unless the value is vertical, zero-point energy. A member may never have been made. Each ion has the lowest form that any start reached. Other isomers weren't searched for, and may lie lower. The check that follows covers only the members that are marked as within it. On 16 measured thresholds of dissociative ionisation (of halomethanes, three hydrides and three carbonyls), ωB97M-V is off by a mean of 0.25 eV (2.1%), which passes the limit of 3% that was set beforehand, as do its trends."], "members": [{"member": "e⁻ + Hf(NMe2)3 → Hf(NMe2)2⁺ + NMe2 + 2 e⁻", "ωB97M-V": 9.5, "PBE0-D3(BJ)": 9.36, "r²SCAN-D4": 9.36, "B2GP-PLYP-D3(BJ)": 9.51}, {"member": "e⁻ + Hf(NMe2)2(OH) → Hf(NMe2)(OH)⁺ + NMe2 + 2 e⁻", "ωB97M-V": 9.8, "PBE0-D3(BJ)": 9.66, "r²SCAN-D4": 9.66, "B2GP-PLYP-D3(BJ)": 9.8}, {"member": "e⁻ + Hf(NMe2)(OH)2 → Hf(OH)2⁺ + NMe2 + 2 e⁻", "ωB97M-V": 10.31, "PBE0-D3(BJ)": 10.21, "r²SCAN-D4": 10.23, "B2GP-PLYP-D3(BJ)": 10.39, "CCSD(T)": 10.43}], "agreement": {"margin": 0.05, "all methods": {"on_each_member's_sign": {"agree": 3, "disagree": 0}, "on_each_pair's_order": {"agree": 3, "disagree": 0}}, "PBE0-D3(BJ) against ωB97M-V": {"on_each_member's_sign": {"agree": 3, "disagree": 0}, "on_each_pair's_order": {"agree": 3, "disagree": 0}, "mean_difference": -0.127, "mean_absolute_difference_as_percent_of_the_mean_size": 1.3, "mean_absolute_difference_in_changes_between_members_as_percent_of_their_mean_size": 4.9}, "r²SCAN-D4 against ωB97M-V": {"on_each_member's_sign": {"agree": 3, "disagree": 0}, "on_each_pair's_order": {"agree": 3, "disagree": 0}, "mean_difference": -0.12, "mean_absolute_difference_as_percent_of_the_mean_size": 1.2, "mean_absolute_difference_in_changes_between_members_as_percent_of_their_mean_size": 7.4}, "B2GP-PLYP-D3(BJ) against ωB97M-V": {"on_each_member's_sign": {"agree": 3, "disagree": 0}, "on_each_pair's_order": {"agree": 3, "disagree": 0}, "mean_difference": 0.03, "mean_absolute_difference_as_percent_of_the_mean_size": 0.3, "mean_absolute_difference_in_changes_between_members_as_percent_of_their_mean_size": 9.9}}}, {"quantity": "the threshold at 0 K of dissociative attachment, with the electron on what remains, in eV", "methods_and_checks": ["A threshold is the least energy that an electron has to bring for the parts at rest, with no barrier or resonance calculated, and a negative one means that the step gives out energy. Single points in PySCF, in a triple-zeta basis with diffuse functions (quadruple zeta for CCSD(T)), on ωB97X-D3(BJ) structures, with a shared spin–orbit shift and, unless the value is vertical, zero-point energy. A member may never have been made. Each ion has the lowest form that any start reached. Other isomers weren't searched for, and may lie lower. Thresholds of attachment aren't checked against measurements."], "members": [{"member": "e⁻ + Hf(NMe2)3 → Hf(NMe2)2⁻ + NMe2", "ωB97M-V": 3.72, "PBE0-D3(BJ)": 3.66, "r²SCAN-D4": 3.67, "B2GP-PLYP-D3(BJ)": 3.85}, {"member": "e⁻ + Hf(NMe2)2(OH) → Hf(NMe2)(OH)⁻ + NMe2", "ωB97M-V": 3.58, "PBE0-D3(BJ)": 3.53, "r²SCAN-D4": 3.56, "B2GP-PLYP-D3(BJ)": 3.71}, {"member": "e⁻ + Hf(NMe2)(OH)2 → Hf(OH)2⁻ + NMe2", "ωB97M-V": 3.54, "PBE0-D3(BJ)": 3.59, "r²SCAN-D4": 3.64, "B2GP-PLYP-D3(BJ)": 3.69, "CCSD(T)": 3.54}], "agreement": {"margin": 0.05, "all methods": {"on_each_member's_sign": {"agree": 3, "disagree": 0}, "on_each_pair's_order": {"agree": 1, "disagree": 0, "too_close_to_tell": 2}}, "PBE0-D3(BJ) against ωB97M-V": {"on_each_member's_sign": {"agree": 3, "disagree": 0}, "on_each_pair's_order": {"agree": 2, "disagree": 0, "too_close_to_tell": 1}, "mean_difference": -0.02, "mean_absolute_difference_as_percent_of_the_mean_size": 1.5, "mean_absolute_difference_in_changes_between_members_as_percent_of_their_mean_size": 61.1}, "r²SCAN-D4 against ωB97M-V": {"on_each_member's_sign": {"agree": 3, "disagree": 0}, "on_each_pair's_order": {"agree": 1, "disagree": 0, "too_close_to_tell": 2}, "mean_difference": 0.01, "mean_absolute_difference_as_percent_of_the_mean_size": 1.6, "mean_absolute_difference_in_changes_between_members_as_percent_of_their_mean_size": 83.3}, "B2GP-PLYP-D3(BJ) against ωB97M-V": {"on_each_member's_sign": {"agree": 3, "disagree": 0}, "on_each_pair's_order": {"agree": 2, "disagree": 0, "too_close_to_tell": 1}, "mean_difference": 0.137, "mean_absolute_difference_as_percent_of_the_mean_size": 3.8, "mean_absolute_difference_in_changes_between_members_as_percent_of_their_mean_size": 11.1}}}]}